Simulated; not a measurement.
{"formula": "KRhRuCl6", "space_group": "P312", "property": "spin–orbit splittings at the band edges", "method": {"name": "r²SCAN with spin–orbit coupling", "program": "dft", "known_error": "In our tests on 11 semiconductors with no atom heavier than tellurium, r²SCAN's split-off energies were typically 5% under the measured ones (in Carrier and Wei, arXiv:cond-mat/0403409), while its gaps are usually too narrow, and its spin splittings have had only one test against measurement (Sakano et al., arXiv:1205.3005)."}, "notes": ["The bands, and so the gap, were made self-consistent with spin–orbit coupling, with no atom moved.", "Coordinates of k are in the reciprocal axes of the conventional cell."], "caution": "The crystal's structure or ground state is in some doubt; see the notes after the results.", "structure": {"cell": {"a": 6.141, "c": 6.912}, "sites": [["K", "1a", 0, 0, 0], ["Rh", "1d", "1/3", "2/3", 0.5], ["Ru", "1f", "2/3", "1/3", 0.5], ["Cl", "6l", 0.3564, -0.0025, 0.3101]], "relaxed_in": "r²SCAN+rVV10", "starting_structure": "a calculated one from the Alexandria database"}, "values": {"r²SCAN_gap_without_the_coupling_eV": 1.03, "r²SCAN_gap_with_the_coupling_eV": 0.96, "valence_top_at": "near k = (0.33, 0.25, 0.08)", "conduction_bottom_at": "L", "valence_split_off_energy_eV": 0.18, "valence_spin_splitting_meV": 110, "conduction_spin_splitting_meV": 0, "conduction_spin_splitting_coefficient_α_eV_Å": "under 0.05"}, "ground_state": {"method": "r²SCAN+rVV10", "program": "dft", "energy_above_hull_meV_per_atom": 63, "magnetic_order": "none"}, "notes_on_the_results": {"notes": ["Without the coupling, the valence edge at M has three levels within 167 meV. With it, the second pair of levels there lies 186 meV lower than the first, and the third 267 meV lower. That fits one threefold level which the crystal field has split, with a split-off energy of 180 meV, though the levels' orbitals weren't examined. The coupling has the reverse of its sign in p orbitals, so papers often give this energy a minus sign.", "Without the coupling, the conduction edge isn't a threefold level that lies clear of the other bands, so it gets no split-off energy.", "Spins at the valence edge: the band's two branches lie 113 meV apart. The edge is a valley away from the k-points at which time reversal makes them meet, so it has no linear coefficient. Of such points the band comes nearest to the edge at M, 24 meV lower, near which its branches part by 2αk, with α of 0.27 eV Å along [0 1 0] and next to nothing across it.", "Spins at the conduction edge: the band's two branches lie within 1 meV of each other. Near L they have no splitting that is linear in k, or one with a coefficient under 0.05 eV Å. The fit gives about 0.014, which is too small to be resolved here.", "The remaining notes are on the crystal's structure and ground state.", "In our tests on compounds of Rh, Ir, Pd, Pt or Au with oxygen or a halogen, so narrow a gap in r²SCAN+rVV10 was typically 45 to 65% narrower than HSE06's, which may itself be too wide."]}, "run_times": {"this_property": ["r²SCAN single point, 2 runs (9 atoms): 7 s (4×4×4 k-mesh) and 16 s (192 k-points) on 4 vCPUs (Intel Xeon).", "r²SCAN single point with band energies, 2 runs (9 atoms, 4×4×4 k-mesh): 16 s (bands at 54 k-points) and 16 s (bands at 48 k-points) on 4 vCPUs (Intel Xeon).", "r²SCAN+SOC single point with band energies (9 atoms, 4×4×4 k-mesh, with a search for the band edges over many further k-points): 31 s on 16 vCPUs (Intel Xeon).", "Together these used 12 vCPU-minutes."]}}